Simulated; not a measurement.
{"formula": "CdBeTe2", "space_group": "P-4m2", "property": "effective masses", "method": {"name": "r²SCAN+rVV10 without spin–orbit coupling or phonons, as the bare bands' conductivity masses, averaged over each edge's carriers at 300 K", "program": "The DFT code and BoltzTraP2 26.3.1", "known_error": "In our tests against HSE06 with spin–orbit coupling, r²SCAN's mean masses were 8% off for the electrons of 12 semiconductors and 13% off for the holes of nine, which were mostly too light."}, "notes": ["A carrier's mass is the harmonic mean over directions.", "The distance to the next band is the least at one k-point, among the states within 0.1 eV of the edge.", "Spin–orbit coupling on its heavy atoms can change the masses markedly.", "Spin–orbit coupling splits a degenerate valence top, and can make the holes' density-of-states mass lighter.", "The remaining notes are on the crystal's structure and ground state.", "The gap in r²SCAN+rVV10 is typically 20 to 30% too narrow, by our tests.", "With spin–orbit coupling a gap in r²SCAN+rVV10 is usually too narrow, so it needn't be nearer the real one than the gap without."], "values": {"electron_mass_mₑ": 0.33, "electron_masses_by_direction_mₑ": {"in the ab plane": 0.45, "along c": 0.22}, "electron_density_of_states_mass_mₑ": 0.34, "effective_density_of_conduction_states_at_300_K_per_cm3": 4.9e+18, "conduction_bottom_at": "M", "distance_to_the_next_conduction_band_eV": 0.38, "hole_mass_mₑ": 0.44, "hole_masses_by_direction_mₑ": {"in the ab plane": 0.4, "along c": 0.54}, "hole_density_of_states_mass_mₑ": 1.0, "effective_density_of_valence_states_at_300_K_per_cm3": 2.5e+19, "valence_top_at": "Γ", "distance_to_the_next_valence_band_eV": 0.0}, "structure": {"cell": {"a": 4.233, "c": 6.265}, "sites": [["Cd", "1a", 0, 0, 0], ["Be", "1c", 0.5, 0.5, 0.5], ["Te", "2g", 0, 0.5, 0.2901]], "relaxed_in": "r²SCAN+rVV10", "starting_structure": "a calculated one from the Open Quantum Materials Database"}, "ground_state": {"method": "r²SCAN+rVV10", "program": "dft", "energy_above_hull_meV_per_atom": 57, "magnetic_order": "none"}, "notes_on_the_results": {"notes": ["Two bands meet at the valence top, to within 5 meV.", "The remaining notes are on the crystal's structure and ground state.", "Another structure of this formula, one built by analogy in space group I-42d, lies 39 meV per atom below the crystal."]}, "run_times": {"this_property": ["r²SCAN+rVV10 single point with band energies, 6 runs (4 atoms, 96 k-points): from 9 s (bands at 60 k-points) to 17 s (bands at 320 k-points) on 4 vCPUs (AMD EPYC), summing to 78 s.", "BoltzTraP2, band interpolation and Boltzmann transport (4 atoms, 5 bands, 738 irreducible k-points): 33 s on 4 vCPUs (AMD EPYC).", "Together these used 7.4 vCPU-minutes."]}}